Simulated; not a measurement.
{"formula": "CsK2ZnH5", "space_group": "I4/mcm", "property": "Bader charges", "method": {"name": "r²SCAN, with Bader's analysis of the density", "program": "our DFT code", "known_error": "In our tests on over 100 crystals, our DFT code's and VASP's mean charges of an element differed by 0.01 e in the median, and by about 0.3 e at most, in perchlorates, where our DFT code's match a calculation with all the electrons."}, "notes": ["Sites are numbered by element in the order of the structure's list, and are given only where an element's atoms differ by 0.05 e or more.", "A Bader charge is not an oxidation state: in a salt it's usually smaller, and in an alloy it also counts how the atoms share the space.", "Our own script averages the atoms' charges, and gives any maximum of the density on a bond between two like atoms of a non-metal or metalloid to those atoms.", "The remaining notes are on the crystal's structure and ground state.", "The gap in r²SCAN is typically 20 to 30% too narrow, by our tests."], "values": {"mean_charges_e": {"Cs": 0.76, "K": 0.81, "Zn": 0.6, "H": -0.6}, "charges_of_unlike_sites_e": {"H1": -0.76, "H2": -0.56}, "mean_basin_volumes_Å3": {"Cs": 37.0, "K": 22.9, "Zn": 17.5, "H": 14.5}}, "structure": {"cell": {"a": 7.695, "c": 11.66}, "sites": [["Cs", "4a", 0, 0, 0.25], ["K", "8h", 0.1782, 0.6782, 0], ["Zn", "4b", 0, 0.5, 0.25], ["H", "4c", 0, 0, 0], ["H", "16l", 0.1202, 0.6202, 0.3371]], "relaxed_in": "r²SCAN", "starting_structure": "a calculated one from the Alexandria database"}, "ground_state": {"method": "r²SCAN", "program": "our DFT code", "energy_above_hull_meV_per_atom": 14, "magnetic_order": "none"}, "run_times": {"this_property": ["Our DFT code, r²SCAN single point with Bader charges (18 atoms, 5×5×5 k-mesh): 21 s on 4 vCPUs (Intel Xeon)."]}}